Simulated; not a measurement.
{"formula": "BPO4", "space_group": "P3_121", "property": "electric field gradients and quadrupole couplings", "method": {"name": "r²SCAN", "program": "dft", "known_error": "In our tests on 74 crystals, 83 quadrupole couplings of various elements lay typically 10% from the measured ones, and within 25% four times in five, though small ones can be far off."}, "notes": ["The gradients are for atoms at rest. Vzz is the tensor's principal value of largest size. A coupling is the size of eQVzz/h, for the isotope's tabulated quadrupole moment Q (Stone, IAEA, INDC(NDS)-0833, 2021). A site's number counts its element's sites in the structure's order.", "The remaining notes are on the crystal's structure and ground state.", "A real form can lie above another if it is made at high pressure or temperature. DFT can also misrank two forms, as r²SCAN puts rutile above anatase, and hcp Co above bcc.", "The gap in r²SCAN is typically 20 to 30% too narrow, by our tests."], "caution": "The crystal's structure or ground state is in some doubt; see the notes after the results.", "values": {"sites": {"B": {"Vzz_1e21_V_per_m2": 0.139, "asymmetry": 0.6, "Vzz_axis": "at right angles to c", "isotope": "11B", "quadrupole_coupling_size_MHz": 0.136, "highest_NQR_line_MHz": 0.072}, "P": {"Vzz_1e21_V_per_m2": 1.49, "asymmetry": 0.53}, "O1": {"Vzz_1e21_V_per_m2": 13.3, "asymmetry": 0.28, "isotope": "17O", "quadrupole_coupling_size_MHz": 8.21, "highest_NQR_line_MHz": 2.43}, "O2": {"Vzz_1e21_V_per_m2": 13.1, "asymmetry": 0.29, "isotope": "17O", "quadrupole_coupling_size_MHz": 8.14, "highest_NQR_line_MHz": 2.4}}}, "structure": {"cell": {"a": 4.477, "c": 9.943}, "sites": [["B", "3a", 0.4661, 0, "1/3"], ["P", "3b", 0.4654, 0, "5/6"], ["O", "6c", 0.1232, 0.7183, 0.7764], ["O", "6c", 0.1358, 0.7293, 0.2812]], "relaxed_in": "r²SCAN", "starting_structure": "a measured one from the Crystallography Open Database"}, "ground_state": {"method": "r²SCAN", "program": "dft", "energy_above_hull_meV_per_atom": 27, "magnetic_order": "none"}, "notes_on_the_results": {"notes": ["By Löwdin's projections, B's p orbital along the axis of Vzz holds 0.57 electrons, and the two across it 0.57 each on average. These counts move charge from anions to cations, so they compare only between sites with like neighbours, and to about 0.03 electron. In our tests an imbalance of under 0.2 electron followed the gradient poorly.", "The remaining notes are on the crystal's structure and ground state.", "The crystal lies 27 meV per atom above another structure of this formula, a measured one (COD 1010299) in space group I-4."]}, "run_times": {"this_property": ["r²SCAN single point with electric field gradients (18 atoms, 243 k-points): 6 s on 4 vCPUs (AMD EPYC).", "r²SCAN single point (18 atoms, 243 k-points): 17 s on 4 vCPUs (AMD EPYC).", "Together these used 92 vCPU-seconds."]}}